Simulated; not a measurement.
{"formula": "Mg5Pd6Zn", "space_group": "Immm", "property": "relaxed structure and formation energy", "method": {"name": "r²SCAN", "program": "dft", "known_error": "On alloys and other crystals with few anions or none in our tests, it missed measured formation enthalpies by 0.05 eV per atom and volumes by 1.5% on average. Its competing phases and elements may have used any of our builds. Put on one zero, their energies agreed within 0.13 meV per atom in nine of ten, but about one magnetic run in fifty ended in another state."}, "notes": ["A learned potential took the relaxation's first steps, and DFT finished it. No distortion of lower symmetry was looked for, except any that an order of spins or orbitals brings, so the crystal may be unstable against one.", "The hull is built from a list of measured and predicted phases of these elements, in the same method. Most of those were relaxed by a learned potential and then loosely by DFT, which in a few left the potential's cell as it was.", "In our tests the cohesive energies of 22 transition metals missed by 0.4 eV per atom on average, and a compound carries its elements' errors in proportion.", "The states at the Fermi level are averaged over about 0.1 eV.", "A label such as Mg1 counts that element's sites, in the structure's order.", "The formation energy is relative to hcp Mg, fcc Pd (ferromagnetic in r²SCAN, unlike the real metal; the moments lower that metal by about 10 meV per Pd atom) and hcp Zn.", "Our list of phases has no other structure of this formula, so none was compared."], "values": {"formation_energy_eV_per_atom": -0.696, "energy_above_hull_meV_per_atom": 5, "cohesive_energy_eV_per_atom": 3.58, "band_gap_eV": 0.0, "states_at_fermi_level_per_eV_per_atom": 0.39, "unenhanced_sommerfeld_coefficient_mJ_per_K2_per_mol_of_atoms": 0.91, "density_g_per_cm3": 7.46, "volume_Å3_per_atom": 15.32, "magnetic_order": "none", "dimensions_of_bonding": 3, "is_polar": false, "nearest_neighbours_Å": {"Pd–Zn": 2.66, "Mg–Pd": 2.7}, "neighbours": {"Mg1": "8 Pd (4 at 2.70 and 4 at 2.74 Å), 2 Zn at 3.11 Å and 4 Mg at 3.13 Å", "Mg2": "8 Pd (6 at 2.70 and 2 at 2.74 Å), 4 Mg (2 at 3.11 and 2 at 3.13 Å) and 2 Zn at 3.16 Å", "Mg3": "8 Pd (4 at 2.72 and 4 at 2.73 Å) and 6 Mg (2 at 3.11 and 4 at 3.13 Å)", "Pd1": "2 Zn at 2.68 Å, 6 Mg (2 at 2.70, 2 at 2.73 and 2 at 2.74 Å) and 6 Pd (1 at 3.01, 4 at 3.11 and 1 at 3.20 Å)", "Pd2": "1 Zn at 2.66 Å, 7 Mg at 2.70 to 2.74 Å and 6 Pd at 3.06 to 3.19 Å", "Zn": "8 Pd (4 at 2.66 and 4 at 2.68 Å) and 6 Mg (2 at 3.11 and 4 at 3.16 Å)"}, "lowest_mixture_of_other_formulas": [{"formula": "MgPd", "space_group": "Pm-3m", "share_of_atoms": 0.667, "formation_energy_eV_per_atom": -0.717, "structure_is_from": "the Materials Project"}, {"formula": "MgPd2Zn", "space_group": "P4/mmm", "share_of_atoms": 0.333, "formation_energy_eV_per_atom": -0.67, "structure_is_from": "OQMD"}], "energy_above_that_mixture_meV_per_atom": 5}, "structure": {"cell": {"a": 4.439, "b": 6.216, "c": 13.322}, "sites": [["Mg", "2a", 0, 0, 0], ["Mg", "4i", 0, 0, 0.3316], ["Mg", "4j", 0.5, 0, 0.1659], ["Pd", "4h", 0, 0.2423, 0.5], ["Pd", "8l", 0, 0.2542, 0.1639], ["Zn", "2d", 0.5, 0, 0.5]], "relaxed_in": "r²SCAN", "before_relaxation": {"source": "a calculated one from the Alexandria database", "space_group": "Immm", "cell": {"a": 4.56, "b": 6.053, "c": 13.726}, "sites": [["Mg", "2a", 0, 0, 0], ["Mg", "4i", 0, 0, 0.3314], ["Mg", "4j", 0.5, 0, 0.1665], ["Pd", "4h", 0, 0.244, 0.5], ["Pd", "8l", 0, 0.2532, 0.1639], ["Zn", "2d", 0.5, 0, 0.5]]}}, "notes_on_the_results": {"notes": ["The relaxed crystal is itself among the listed phases, one from Alexandria.", "No lower state came from starting with parallel spins."]}, "run_times": {"relaxation_and_ground_state": ["The learned potential PET-MAD, first guess at the structure, which DFT may not use (12 atoms): 14 s on 4 vCPUs (AMD EPYC).", "r²SCAN single point, 5 runs (12 atoms): from 8 s (200 k-points, light settings) to 28 s (480 k-points) on 4 vCPUs (AMD EPYC), summing to 87 s.", "r²SCAN relaxation (12 atoms, 192 k-points, 6 steps): 12 s on 16 vCPUs (AMD EPYC).", "r²SCAN single point with band energies (12 atoms, 243 k-points, bands at 220 k-points): 13 s on 16 vCPUs (AMD EPYC).", "Together these used 13 vCPU-minutes."]}}